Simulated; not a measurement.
{"formula": "SrLa4Au5", "space_group": "P4/mmm", "property": "Mössbauer parameters", "of": {"nucleus": "197Au"}, "method": {"name": "r²SCAN", "program": "dft", "known_error": "Those of linear gold(I) were 11 to 38% too small, and those of square-planar gold(III) up to 1.9 mm/s off, most of all where the measured one is near zero."}, "notes": ["Spin–orbit coupling is left out, which can move the gradients at and beside Au. In our tests it moved some heavy elements' by next to nothing, and Bi's in Bi₂Se₃ by over half.", "The line was fitted to shifts from −1.47 to +2.45 mm/s, so one outside that range may be further off."], "caution": "Some of these results are doubtful; see the notes after them.", "structure": {"cell": {"a": 3.774, "c": 19.04}, "sites": [["Sr", "1a", 0, 0, 0], ["La", "2g", 0, 0, 0.2011], ["La", "2g", 0, 0, 0.4006], ["Au", "1d", 0.5, 0.5, 0.5], ["Au", "2h", 0.5, 0.5, 0.1101], ["Au", "2h", 0.5, 0.5, 0.3012]], "relaxed_in": "r²SCAN", "starting_structure": "a calculated one from the Alexandria database"}, "values": {"sites": {"Au1": {"isomer_shift_mm_per_s": null, "quadrupole_splitting_mm_per_s": 0.01}, "Au2": {"isomer_shift_mm_per_s": null, "quadrupole_splitting_mm_per_s": -0.15, "Vzz_1e21_V_per_m2": -1.42, "asymmetry": 0, "Vzz_axis": "along c"}, "Au3": {"isomer_shift_mm_per_s": null, "quadrupole_splitting_mm_per_s": -0.23, "Vzz_1e21_V_per_m2": -2.13, "asymmetry": 0, "Vzz_axis": "along c (towards a neighbouring Au)"}}}, "ground_state": {"method": "r²SCAN", "program": "dft", "energy_above_hull_meV_per_atom": 55, "magnetic_order": "none"}, "notes_on_the_results": {"notes": ["The parameters are for atoms at rest. Velocities are for the γ ray of 77.3 keV. The splitting has the sign of eQVzz, for the ground level's tabulated quadrupole moment Q of +547 mb (Stone, IAEA, INDC(NDS)-0833, 2021). A site's number counts its element's sites in the structure's order.", "At Au1 the isomer shift comes out as +6.62 mm/s.", "At Au1, a coarser mesh of k-points changes the quadrupole splitting by 0.01 mm/s.", "So its gradient, in 10²¹ V/m², isn't given as a value: Vzz = +0.060 along c and η = 0.", "At Au2 the isomer shift comes out as +6.97 mm/s.", "At Au3 the isomer shift comes out as +6.56 mm/s.", "By Löwdin's projections in the DFT code, Au1's d orbitals hold 9.60 electrons, and dxy + dx²−y² − (dxz + dyz)/2 − dz² is 0.00, with z along the axis of Vzz; Au2's d orbitals hold 9.63 electrons, and dxy + dx²−y² − (dxz + dyz)/2 − dz² is 0.00, with z along the axis of Vzz; Au3's d orbitals hold 9.60 electrons, and dxy + dx²−y² − (dxz + dyz)/2 − dz² is 0.00, with z along the axis of Vzz. These counts move charge from anions to cations, so they compare only between sites with like neighbours, and to about 0.03 electron. A positive imbalance makes Vzz more positive, but uneven p orbitals, which aren't counted, often outweigh it.", "The isomer shift is against a source in Pt, from the density at the nucleus by a straight line that is fitted to the measured shifts of 12 sites. It misses those by nearly a fifth of their range, so the shift isn't given as a value."]}, "run_times": {"this_property": ["r²SCAN single point with electric field gradients (10 atoms, 1,350 k-points): 2.5 min on 4 vCPUs (Intel Xeon).", "r²SCAN single point with electric field gradients on a coarser k-mesh as a check (10 atoms, 676 k-points): 68 s on 4 vCPUs (Intel Xeon).", "r²SCAN single point (10 atoms, 324 k-points): 35 s on 4 vCPUs (AMD EPYC).", "Together these used 17 vCPU-minutes."]}}